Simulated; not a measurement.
{"film": "amorphous In–Ga oxide (In:Ga = 1:5)", "defect": "an oxygen vacancy", "method": "Plane-wave PAW DFT in VASP 6.6.1, with the potentials In_d, Ga_d_GW, Zn, O and H, at 450 eV, in a periodic amorphous cell of about 72 metal atoms, made self-consistent at the one k-point (¼, ¼, ¼). Each run begins with a rough one in PBEsol, which in a charged cell gives a BRMIX warning, as it starts from neutral atoms. Every run is a single point at a structure that r²SCAN relaxed in our DFT code, in a cell that a learned potential had quenched. A defect's structure is a minimum from a search about one site. It needn't be the lowest there, nor its charge the stable one. The cell has one defect for about 100 O, and a uniform background cancels any charge. Its O are matched to the perfect film's by the least movement, which also names any vacant site, and a distance from the defect is from the nearest of that site and its H. The O K edge is the absorption of X-rays by one O's 1s electron, in the dipole approximation, as the mean of three polarisations. The cell is made self-consistent, without spin, with a whole 1s electron or half of one taken from that O and from the cell, in the meta-GGA r²SCAN or LAK. With that density held, the empty levels are found at four special k-points. A line's energy is its level, plus the cost in total energy of the whole hole in the same functional, plus one constant for each method, which puts crystalline ZnO's highest peak at 537.6 eV, the median of seven published spectra, which span 1.1 eV. Lines are Gaussians, 1 eV wide at half height, and there are no vibrations or excitations of a second electron. Everything is for 528 to 548 eV. The edge is where the cross-section first reaches 0.25 Mb, the mean energy is weighted by it, and a peak is a maximum that stands out by 3% of the highest. An initial-state shift is the depth of r²SCAN's 1s level with no hole, less the mean in the perfect cell. For that, the levels of the half of the atoms that lie furthest from the defect are aligned with the perfect cell's. The O is the hydroxyl's, or at a vacancy the one within 4 Å whose level the vacancy changes most, up or down. It's compared with the O at the same site of the perfect film. A film's spectrum would be the mean over all its O. In, Ga and Zn count as bonded to O within 2.65, 2.35 and 2.5 Å, and to H within 2.45, 2.2 and 2.25, and H to O within 1.3.", "film's_making": "The film is modelled by 8 cubic, periodic and stoichiometric cells of 180 atoms, with no surface and no hydrogen of their own. A learned potential cooled each from a melt, at 10 K/ps from 1,900 to 700 K, at no pressure. r²SCAN relaxed the cells to zero pressure, though a cube keeps a shear stress of about 1 GPa, and aged them: it put a vacancy (neutral, and +2) or a proton at each O, or a hydride beside each metal atom, relaxed, undid that and relaxed again, and kept any form that was over 0.04 eV lower with no O–O or metal–metal bond. A wider search can still find lower ones. A sputtered or ALD film isn't made so, and its structure may differ.", "known_errors": "At three sites in r²SCAN with a whole hole, a 3×3×3 mesh in place of the four k-points changed the cross-section by 1% on average, and moved the edge and peaks by at most 0.1 eV, though a faint peak can come or go. No larger cell was tried, and no second code has repeated a spectrum.", "lab_check": "Six measured peaks of crystalline β-Ga₂O₃, In₂O₃ and Mg(OH)₂ were compared with our nearest ones. On the scale that we had fixed beforehand, from the highest peaks of ZnO and MgO, r²SCAN's with a whole hole were 1.0 eV off on average, or 30% of the peaks' spacing, which misses our bar of 15%. That matched different peaks of MgO, so after seeing the spectra we set the scale here on ZnO alone. On it the miss is 0.5 eV (15%) with a whole hole in either functional, which is no fresh test. Half a hole does as well on the oxides, but gives no separate first peak in the hydroxide. The heights weren't checked, and we found no measured spectrum of a film like these or of a defect.", "series": "O K edges: oxygen vacancies in amorphous In–Ga oxide (In:Ga = 1:5)", "cell": {"name": "cell 2, site 125", "atoms_with_no_defect": "In12 Ga60 O108", "side_Å": 12.98, "film's_density_g/cm³": 5.5}, "charge": "0", "metals_about_the_vacant_site_in_the_perfect_film": "Ga3", "atoms_within_4_Å_of_the_defect_or_described_below,_by_their_numbers_in_this_cell,_xyz_in_Å": "the vacant site: 0.00 0.00 0.00; Ga 35: -0.91 -0.55 1.08; Ga 48: 0.89 1.09 0.73; Ga 57: 1.44 -1.00 -1.27; O 117: 1.97 0.71 -0.95; O 125: -0.14 -1.24 -2.26; O 112: -2.66 -0.33 0.33; O 132: 1.74 -2.23 0.04; O 104: 2.18 0.31 1.89; O 162: -0.94 -2.41 1.52; O 126: -0.55 2.15 2.19; O 96: -0.72 -0.43 3.00; O 109: 1.23 2.90 0.48; Ga 64: -1.63 -2.34 -1.99; O 101: -0.44 1.52 -3.36; Ga 40: -0.43 -0.28 -3.83; Ga 29: -3.67 -0.23 -1.25; In 10: 3.20 -1.61 1.58; O 100: 2.69 -1.50 -2.54; In 7: 0.62 -3.94 0.25", "O": "atom 117", "is": "the most changed O within 4 Å", "neighbours_(and_how_many_O_each_metal_has)": "Ga at 1.82 Å (4 O), Ga at 1.88 Å (4 O), Ga at 2.04 Å (4 O)", "from_the_defect_Å": 2.3, "in_the_perfect_film": "Ga at 1.82 Å (4 O), Ga at 1.87 Å (5 O), Ga at 2.01 Å (5 O)", "moved_from_there_Å": 0.23, "initial-state_shift_in_r²SCAN_eV": 0.12, "of_which_the_change_from_the_perfect_film_eV": 0.53, "absorption_in_the_perfect_film": {"cross-section_in_Mb_at_every_0.5_eV_from_528_eV": {"r²SCAN, whole hole": "0.00 0.00 0.00 0.00 0.00 0.00 0.01 0.02 0.08 0.18 0.32 0.55 0.83 0.99 0.98 0.95 0.95 0.86 0.75 0.72 0.76 0.79 0.86 0.95 0.90 0.77 0.67 0.56 0.43 0.33 0.31 0.32 0.36 0.38 0.34 0.31 0.32 0.33 0.35 0.39 0.41", "r²SCAN, half a hole": "0.00 0.00 0.00 0.00 0.00 0.00 0.02 0.05 0.10 0.17 0.26 0.41 0.57 0.73 0.89 1.05 1.08 0.93 0.81 0.79 0.77 0.81 0.98 1.15 1.21 1.14 1.02 0.80 0.55 0.44 0.41 0.44 0.48 0.45 0.40 0.38 0.37 0.38 0.41 0.44 0.46", "LAK, whole hole": "0.00 0.00 0.00 0.00 0.00 0.00 0.01 0.03 0.09 0.18 0.33 0.55 0.82 0.98 0.98 0.92 0.90 0.84 0.74 0.68 0.71 0.76 0.84 0.90 0.85 0.75 0.66 0.55 0.42 0.32 0.30 0.32 0.36 0.37 0.33 0.31 0.31 0.32 0.35 0.38 0.39"}, "peaks_in_eV_(and_Mb)": {"r²SCAN, whole hole": "534.7 (1.00), 539.5 (0.95), 544.4 (0.38)", "r²SCAN, half a hole": "535.8 (1.10), 539.9 (1.21), 544.0 (0.48)", "LAK, whole hole": "534.7 (0.99), 539.5 (0.90), 544.3 (0.37)"}, "edge_eV": {"r²SCAN, whole hole": 532.79, "r²SCAN, half a hole": 532.94, "LAK, whole hole": 532.76}, "mean_energy_eV": {"r²SCAN, whole hole": 538.98, "r²SCAN, half a hole": 539.45, "LAK, whole hole": 538.97}}, "absorption_with_the_defect": {"cross-section_in_Mb_at_every_0.5_eV_from_528_eV": {"r²SCAN, whole hole": "0.00 0.00 0.00 0.00 0.00 0.00 0.01 0.04 0.12 0.26 0.43 0.68 0.96 1.03 0.98 0.95 1.00 0.96 0.83 0.77 0.80 0.77 0.75 0.78 0.72 0.60 0.51 0.44 0.38 0.32 0.28 0.27 0.27 0.31 0.35 0.36 0.32 0.33 0.34 0.36 0.37", "r²SCAN, half a hole": "0.00 0.00 0.00 0.00 0.00 0.01 0.02 0.06 0.14 0.24 0.36 0.51 0.65 0.80 0.98 1.14 1.23 1.11 0.98 0.95 0.90 0.84 0.93 1.05 1.02 0.90 0.76 0.62 0.49 0.39 0.35 0.33 0.35 0.40 0.42 0.39 0.38 0.38 0.38 0.40 0.42", "LAK, whole hole": "0.00 0.00 0.00 0.00 0.00 0.00 0.01 0.04 0.13 0.27 0.43 0.68 0.95 1.02 0.96 0.92 0.97 0.93 0.82 0.75 0.75 0.73 0.72 0.76 0.70 0.58 0.49 0.42 0.36 0.31 0.27 0.26 0.27 0.31 0.35 0.35 0.32 0.32 0.34 0.36 0.37"}, "peaks_in_eV_(and_Mb)": {"r²SCAN, whole hole": "534.4 (1.04), 536.1 (1.01), 539.5 (0.78), 545.2 (0.36)", "r²SCAN, half a hole": "536.0 (1.23), 539.6 (1.05), 544.9 (0.42)", "LAK, whole hole": "534.4 (1.02), 536.1 (0.97), 539.5 (0.76), 545.2 (0.36)"}, "edge_eV": {"r²SCAN, whole hole": 532.47, "r²SCAN, half a hole": 532.55, "LAK, whole hole": 532.44}, "mean_energy_eV": {"r²SCAN, whole hole": 538.63, "r²SCAN, half a hole": 539.03, "LAK, whole hole": 538.62}}, "change_from_the_perfect_film_eV": {"edge": {"r²SCAN, whole hole": -0.32, "r²SCAN, half a hole": -0.39, "LAK, whole hole": -0.31}, "mean energy": {"r²SCAN, whole hole": -0.35, "r²SCAN, half a hole": -0.43, "LAK, whole hole": -0.35}}, "run_times": ["r²SCAN ground state, with core levels and field gradients, in VASP, 2 runs (179 to 180 atoms): 622 to 737 s each on 16 vCPUs (Intel Xeon).", "r²SCAN single point with a core hole, and its absorption at that density, in VASP, 2 runs (179 to 180 atoms): 2,385 to 2,797 s each on 16 vCPUs (Intel Xeon).", "r²SCAN single point with half a core hole, and its absorption at that density, in VASP, 2 runs (179 to 180 atoms): 2,849 to 2,887 s each on 16 vCPUs (AMD EPYC).", "LAK single point with a core hole, and its absorption at that density, in VASP, 2 runs (179 to 180 atoms): 2,280 to 2,483 s each on 16 vCPUs (AMD EPYC, Intel Xeon).", "LAK ground state, with core levels and field gradients, in VASP, 2 runs (179 to 180 atoms): 851 to 1,169 s each on 16 vCPUs (AMD EPYC)."]}